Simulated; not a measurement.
{"formula": "LaRhAl", "space_group": "Pnma", "property": "orbital make-up of the electronic states", "method": {"name": "r²SCAN, with Löwdin's projections of the states", "program": "our DFT code", "known_error": "In our tests on 61 crystals, our DFT code and VASP agreed within 0.05 eV on a centre and 1 point on a share nine times in ten, but another choice of orbitals often changes a share by 10 to 60% of itself, and typically moves a centre by 0.1 eV, or by 0.3 for an early metal's d and 0.7 for a metal's p."}, "notes": ["Our DFT code projects the states on free atoms' orbitals, made orthogonal by Löwdin's method, and our own script averages over energy, so counts and shares are approximate.", "A shell's centre is the mean energy of the middle 80% of its filled states, over all its element's atoms, and its marks are the means around their 10% and 90% points. Its count includes its share of the bonds, so a formally empty shell has one too.", "Energies are from the Fermi level, and states are counted down to −12 eV, or −17 for La 5d and Al 3p. A shell may have gaps between its marks, so its centre is a mean and needn't be a level. Weight in a distant band can pull a mark far out, and the centre too.", "Densities of states are of both spins, and are converged to about 5%, except beside narrow peaks and in dips. Those at the Fermi level are averaged over about 0.1 eV, so beside a steep edge they take in its tail.", "The rest of the states lies in shells that aren't named, such as most elements' outer s, or in no orbital, as between the atoms. Most metals' empty p shells aren't projected on, so their neighbours' counts and shares take in part of that weight.", "The d shell of La is wide enough to take in part of the neighbours' states, so its weight in the filled states and at the Fermi level can be too high.", "The f shell of La is empty in the free atom, so its count is mixed in from other states, and its weight in the filled states and at the Fermi level depends much on the projection."], "values": {"filled_shells": {"La 5d": {"electrons_per_atom": 2.2, "centre_eV": -2.45, "lower_mark_eV": -5.2, "upper_mark_eV": -0.4}, "La 4f": {"electrons_per_atom": 0.2, "centre_eV": -1.81, "lower_mark_eV": -3.4, "upper_mark_eV": -0.3}, "Rh 4d": {"electrons_per_atom": 8.4, "centre_eV": -2.51, "lower_mark_eV": -3.7, "upper_mark_eV": -1.5}, "Al 3p": {"electrons_per_atom": 2.0, "centre_eV": -2.57, "lower_mark_eV": -5.9, "upper_mark_eV": -0.4}}, "states_at_the_fermi_level_per_eV_per_atom": 0.54, "mean_states_per_eV_per_atom_in_ranges_from_the_fermi_level": {"−1.5 to 0 eV": 0.51, "−0.3 to 0 eV": 0.61, "0 to 0.3 eV": 0.54, "0 to 1.5 eV": 0.61}, "shares_at_the_fermi_level_percent": {"La 5d": 35, "Al 3p": 27, "Rh 4d": 21, "La 4f": 5, "the rest": 12}, "states_at_the_fermi_level_per_eV_per_atom_of_its_element": {"La 5d": 0.56, "La 4f": 0.077, "Rh 4d": 0.33, "Al 3p": 0.44}}, "structure": {"cell": {"a": 7.271, "b": 4.284, "c": 16.17}, "sites": [["La", "4c", 0.0168, 0.25, 0.2188], ["La", "4c", 0.1551, 0.25, 0.4395], ["Rh", "4c", 0.2111, 0.25, 0.0746], ["Rh", "4c", 0.2791, 0.25, 0.8221], ["Al", "4c", 0.0066, 0.25, 0.9411], ["Al", "4c", 0.157, 0.25, 0.6471]], "relaxed_in": "r²SCAN", "starting_structure": "a calculated one from the Materials Project"}, "ground_state": {"method": "r²SCAN", "program": "our DFT code", "energy_above_hull_meV_per_atom": 0, "magnetic_order": "none"}, "notes_on_the_results": {"notes": ["Within 1.5 eV of the Fermi level the density of states, per eV and atom and averaged over about 0.1 eV, is highest (0.78) at the upper end of that range. Within 1.5 eV of the Fermi level it is lowest (0.30) at −1.35 eV."]}, "run_times": {"this_property": ["Our DFT code, r²SCAN single point with density of states (24 atoms, 120 k-points, 540-point k-mesh for the density of states): 2.9 min on 16 vCPUs (Intel Xeon)."]}}